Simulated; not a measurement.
{"material": "amorphous Zn₆₅In₃₀Ga₅ oxide", "nominal_atomic_percent": {"Ga": 2.3, "In": 13.79, "O": 54.02, "Zn": 29.89}, "how_its_cells_were_made": "The learned potential PET-MAD-S 1.6 cooled 6 melts of about 99 atoms (starting temperature 2900 to 3200 K) at 63 to 71 K/ps, with its pressure corrected to DFT's, to 45% of their starting temperature, and then to 300 K in a few ps. VASP, in r²SCAN+rVV10 without spin, then relaxed each glass's atoms and volume at 0 K. Springs kept the hot anions from pairing. So fast a quench leaves more disorder than a real glass has, and the composition may really crystallise or unmix.", "cell": "Number 3 of 6. One cell's values scatter about the glass's.", "atoms_in_the_cell": {"Ga": 3, "In": 13, "O": 53, "Zn": 29}, "structure": {"method": "A learned potential's quench, last relaxed in r²SCAN+rVV10 by our DFT code.", "cubic_cell_side_angstrom": 10.642, "positions_angstrom": {"Ga": [[4.46, 3.22, 0.81], [10.51, 3.43, 1.21], [1.49, 1.96, 5.98]], "In": [[2.23, 3.99, 3.28], [9.3, 3.74, 4.29], [5.99, 3.21, 3.72], [7.03, 4.6, 6.57], [9.47, 4.67, 8.89], [3.48, 9.61, 5.85], [2.23, 5.21, 10.04], [7.11, 1.88, 9.37], [10.02, 10.61, 0.18], [2.73, 8.52, 10.08], [0.44, 0.75, 3.58], [6.26, 0.88, 5.96], [2.3, 1.13, 0.83]], "O": [[4.62, 8.05, 9.33], [6.52, 1.41, 2.77], [3.45, 7.87, 1.31], [4.69, 1.87, 4.94], [0.39, 1.88, 0.06], [0.99, 8.33, 3.83], [1.82, 0.33, 5.16], [9.61, 8.58, 0.63], [2.86, 5.97, 3.68], [8.12, 3.29, 8.25], [6.18, 3.4, 0.04], [3.27, 5.27, 8.1], [9.82, 2.41, 2.61], [5.57, 0.56, 9.78], [9.17, 4.58, 6.26], [9.47, 8.76, 6.08], [0.24, 4.77, 3.48], [8.18, 0.9, 0.31], [8.58, 7.69, 3.14], [9.15, 6.66, 8.48], [10.35, 2.05, 5.42], [4.55, 7.71, 6.1], [2.57, 10.52, 9.76], [5.21, 2.81, 7.82], [9.21, 4.35, 0.3], [9.34, 10.37, 3.16], [7.45, 2.68, 5.33], [7.0, 6.6, 0.35], [6.14, 5.69, 8.14], [1.52, 4.22, 1.14], [1.11, 10.21, 1.7], [6.64, 9.64, 4.97], [3.21, 2.68, 10.05], [1.91, 1.53, 7.7], [4.72, 10.64, 7.17], [10.27, 9.79, 8.88], [7.8, 0.75, 7.46], [2.08, 8.9, 7.2], [5.52, 6.94, 3.2], [2.3, 3.6, 5.63], [6.24, 9.18, 1.49], [0.67, 6.49, 6.07], [0.82, 4.32, 8.6], [7.59, 4.49, 3.01], [4.34, 3.93, 2.55], [7.12, 8.62, 8.06], [7.48, 6.56, 5.65], [2.04, 1.94, 2.93], [4.23, 1.37, 1.52], [3.88, 9.72, 3.77], [5.31, 4.61, 5.31], [1.33, 7.08, 9.88], [4.16, 5.18, 0.21]], "Zn": [[8.9, 2.23, 6.72], [7.86, 8.09, 1.35], [10.27, 8.59, 2.48], [10.25, 7.83, 9.55], [9.35, 6.63, 6.37], [4.11, 6.0, 2.08], [4.46, 6.28, 4.78], [7.33, 6.32, 3.7], [3.81, 1.05, 3.44], [8.48, 9.18, 4.46], [4.04, 1.35, 8.66], [8.73, 9.68, 7.63], [2.51, 8.8, 2.7], [4.15, 3.32, 6.27], [5.33, 7.69, 0.54], [5.64, 8.93, 3.34], [5.05, 4.38, 9.08], [1.7, 5.13, 6.92], [7.26, 6.96, 9.08], [5.6, 9.64, 8.67], [1.34, 10.37, 8.16], [6.5, 8.1, 6.25], [4.41, 6.79, 7.81], [1.38, 2.59, 9.16], [0.95, 6.41, 4.13], [5.93, 0.42, 1.11], [0.73, 8.5, 5.91], [8.3, 1.22, 2.3], [7.41, 4.72, 0.98]]}}, "density": {"method": "The volume that VASP's r²SCAN+rVV10 gave after the learned potential's quench.", "known_error": "It was 4% from the measured density (root mean square) in 45 oxide glasses and dense films.", "g_per_cm3": 6.13}, "thermal_conductivity": {"method": "Calculated by the harmonic theory of Allen and Feldman, in r²SCAN+rVV10 without spin, by our plane-wave PAW DFT code. That relaxed the cell's atoms again at its volume, to 0.003 eV/Å, and found its force constants by perturbation theory, at 500 eV and Γ. They were interpolated to 4×4×4 wavevectors, with the long-ranged forces of the Born charges. A mode's diffusivity sums its couplings to the others by the heat flux, and we gave that sum's delta function a Gaussian's standard deviation of 0.95 meV, which is four spacings of the lower half of the modes. The modes have Bose–Einstein statistics, and the structure is frozen at every temperature. Anharmonicity, the long free paths of sound waves, any electrons' heat and a film's interfaces are left out.", "known_error": "It usually reads low, and it failed its check on films. For about 55 bulk oxide glasses at room temperature, it gave a median 0.8 of the measured value, and 0.65 to 1.1 for eight in ten. About a quarter of those were measured as diffusivities, which we multiplied by our own heat capacities. For 19 oxide and nitride films the median was 0.8 too, but that range was 0.5 to 1.6, and it predicted the changes between one laboratory's films no better than assuming none. In–Zn and In–Ga–Zn oxides read 0.45 to 0.75, and no oxide of Hf or Zr could be checked. Other temperatures are nearly unchecked, and the cold values can be much lower still, as Si₃N₄'s was at 100 K.", "at_300_k_w_per_m_k": 0.783, "along_x_y_and_z_at_300_k_w_per_m_k": [0.813, 0.767, 0.77], "by_temperature_w_per_m_k": {"100 K": 0.463, "150 K": 0.595, "200 K": 0.683, "250 K": 0.743, "300 K": 0.783, "400 K": 0.832, "500 K": 0.858, "600 K": 0.873}}, "dielectric_response": {"method": "Perturbation theory in r²SCAN+rVV10 by our DFT code, on a shifted 2×2×2 mesh, with the ions' part from the harmonic modes at Γ. One soft mode can dominate that part in a cell.", "known_error": "These weren't themselves checked against measurements. In 356 oxide cells both constants were a median 2% above those of a method in VASP, whose static constant erred by about 25% against measured oxides. That one was 1.6 to 1.8 times too high for five of nine films with much La or Zr, and only 0.4 to 0.6 of the four highest measured constants, those of Nb₂O₅, SrTa₂O₆, LaLuO₃ and a bismuth borate.", "electronic_dielectric_constant": 4.41, "static_dielectric_constant": 13.7, "mean_born_charges_e": {"Ga": 2.9, "In": 3.21, "O": -2.12, "Zn": 2.14}}, "run_times": ["r²SCAN+rVV10 relaxation, perturbation theory with a field and Allen–Feldman sums in our DFT code (98 atoms): 581 s on 16 vCPUs (AMD EPYC)."]}